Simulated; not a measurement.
{"formula": "ZnSbAsO6", "space_group": "P-31c", "property": "dielectric response", "method": {"name": "r²SCAN perturbation theory, at 0 K", "program": "dft", "known_error": "In our tests against measurements, in r²SCAN, electronic permittivities of main-group and closed-shell compounds were typically 4% too high (65 crystals), and static ones under 20 were 4% off (85, mostly measured at room temperature)."}, "notes": ["The indices and the reflectance, at normal incidence, hold well below the gap and above the vibrations, and the polarisability is by Clausius and Mossotti's relation. A single permittivity is a mean over directions, and the single index and the reflectance follow from the mean electronic permittivity. The principal indices are listed lowest first, and the birefringence is their spread.", "Tensors have x along a and y in the plane of a and b, and a Born tensor is that of the atom at its site's listed position, with a row for each direction of the field.", "The listed frequencies are harmonic, at Γ and transverse, with each degenerate set given once. Stability away from Γ wasn't calculated.", "The values leave out spin–orbit coupling.", "The remaining notes are on the crystal's structure and ground state.", "The gap in r²SCAN is typically 20 to 30% too narrow, by our tests."], "values": {"static_permittivity": 13.3, "electronic_permittivity": 3.96, "ionic_permittivity": 9.33, "refractive_index": 1.99, "principal_refractive_indices": [1.877, 2.043, 2.043], "birefringence": 0.166, "reflectance_below_the_gap": 0.11, "electronic_polarisability_Å3_per_formula_unit": 11.5, "static_permittivity_tensor": [[13.5, 0, 0], [0, 13.5, 0], [0, 0, 13.0]], "electronic_permittivity_tensor": [[4.17, 0, 0], [0, 4.17, 0], [0, 0, 3.52]], "born_charges_e": [{"site": "Zn", "mean": 2.72, "tensor": [[2.6, 0.03, 0], [-0.03, 2.6, 0], [0, 0, 2.97]]}, {"site": "Sb", "mean": 4.47, "tensor": [[5.06, 0, 0], [0, 5.06, 0], [0, 0, 3.29]]}, {"site": "As", "mean": 4.41, "tensor": [[4.99, 0, 0], [0, 4.99, 0], [0, 0, 3.25]]}, {"site": "O", "mean": -1.93, "tensor": [[-2.21, -0.33, 0.12], [-0.31, -2.01, -0.45], [0.19, -0.5, -1.59]]}], "infrared_active_frequencies_cm-1": [127, 134, 142, 161, 247, 319, 339, 382, 506, 531, 568, 602, 635, 706], "permittivity_that_each_adds": [0.01, 2.54, 2.1, 0.02, 0.16, 0.0, 1.63, 0.57, 0.04, 1.63, 0.51, 0.03, 0.07, 0.02], "other_optical_frequencies_cm-1": [69, 128, 171, 190, 297, 353, 359, 392, 397, 427, 499, 550, 578, 602, 673, 673, 688, 689, 690, 732], "highest_polar_longitudinal_frequency_cm-1": 739}, "structure": {"cell": {"a": 4.994, "c": 8.97}, "sites": [["Zn", "2b", 0, 0, 0], ["Sb", "2c", "1/3", "2/3", 0.25], ["As", "2d", "2/3", "1/3", 0.25], ["O", "12i", 0.0215, 0.3685, 0.6347]], "relaxed_in": "r²SCAN", "starting_structure": "a calculated one from the Alexandria database"}, "ground_state": {"method": "r²SCAN", "program": "dft", "energy_above_hull_meV_per_atom": 53, "magnetic_order": "none"}, "notes_on_the_results": {"notes": ["Of the 9.33 that the ions add to the mean permittivity, 2.54 comes from the vibration at 134 cm⁻¹ (kinetic energy 78% Zn and 15% O), 2.10 from that at 142 cm⁻¹ (82% Zn) and 1.63 from that at 339 cm⁻¹ (65% O and 32% Sb). The polar vibrations' mean frequency, weighted by what each adds and taken over inverse squares, is 184 cm⁻¹.", "The lowest optical vibration's kinetic energy is 44% Sb, 31% O and 26% As, and the highest one's 76% O, 14% As and 10% Sb.", "The structure's symmetry forbids piezoelectricity."]}, "run_times": {"this_property": ["r²SCAN DFPT Γ-point phonons, permittivity and Born charges with their ground state (18 atoms, 75 k-points, further k-points of its own for the field's response): 63 s on 16 vCPUs (Intel Xeon)."]}}